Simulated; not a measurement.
{"formula": "CsRb2Cu2Cl6", "space_group": "C2/m", "property": "magnetic ground state among collinear orders", "method": {"name": "r²SCAN+rVV10", "program": "dft", "known_error": "On oxides and halides that come out as metals without a U in our tests, it told rightly whether a magnet has a net moment or is an antiferromagnet in 25 of 44, and gave moments to 32 of 38 that have no magnetic order. Its competing phases and elements may have used any of our builds. Put on one zero, their energies agreed within 0.13 meV per atom in nine of ten, but about one magnetic run in fifty ended in another state."}, "notes": ["The moments are spins alone, and a site's is that within a sphere whose radius is about 0.4 of its atom's shortest bond.", "A label such as Cl2 counts that element's sites, in the structure's order.", "r²SCAN binds monovalent Cu in halides too weakly against divalent Cu and the metal, by 0.3 to 0.5 eV for each Cu atom in our tests against measurement. So it makes the real CuCl, CuBr and CuI unstable, and halides with less Cu too stable.", "Without a U, r²SCAN+rVV10 can turn an insulating oxide or halide with moments into a metal.", "r²SCAN+rVV10 can give a metal moments that are too large, or that the real one lacks, and can choose the wrong order."], "caution": "Some of these results are doubtful; see the notes after them.", "values": {"magnetic_order": "ferromagnetic", "kind_of_order_is_decided_in_this_method": false, "net_moment_μB_per_formula_unit": 1.0, "magnetisation_T": 0.033, "site_moments_μB": {"Cu": 0.34, "Cl2": 0.04}, "spin_polarisation_at_fermi_level_percent": -100, "whole_band_gap_of_the_insulating_spin_eV": 4.14, "list_of_orders": [{"order": "parallel spins", "energy_meV_per_magnetic_atom": 0}, {"order": "spins opposed in none of the Cu–Cu pairs at 3.58 Å and 2/3 at 6.15 Å", "energy_meV_per_magnetic_atom": 0.0}, {"order": "spins opposed in none of the Cu–Cu pairs at 3.58 Å and 1/3 at 6.15 Å", "energy_meV_per_magnetic_atom": 0.1}, {"order": "spins opposed in none of the Cu–Cu pairs at 3.58 Å and all at 6.15 Å", "energy_meV_per_magnetic_atom": 0.1}, {"order": "spins opposed in all of the Cu–Cu pairs at 3.58 Å and none at 6.15 Å", "energy_meV_per_magnetic_atom": 1.9}]}, "structure": {"cell": {"a": 10.59, "b": 7.15, "c": 9.69, "beta": 107.35}, "sites": [["Cs", "2a", 0, 0, 0], ["Rb", "4i", 0.1857, 0, 0.6115], ["Cu", "4i", 0.4772, 0, 0.1757], ["Cl", "4i", 0.3259, 0, 0.963], ["Cl", "8j", 0.0454, 0.2517, 0.3161]], "relaxed_in": "r²SCAN+rVV10", "starting_structure": "a calculated one from the Alexandria database"}, "ground_state": {"method": "r²SCAN+rVV10", "program": "dft", "energy_above_hull_meV_per_atom": 59}, "notes_on_the_results": {"notes": ["By their coarse meshes of k-points, the list's energies can be several meV off.", "The polarisation is averaged over about 0.1 eV, and is negative since it favours the minority spin.", "The magnetic order is undecided, since the lowest states are too close to rank with confidence. One of them has opposed spins and no net moment, and the values are for another.", "This is the lowest state found from 18 collinear starts. The list's distances and energies, per Cu, are from rougher runs with fewer k-points, on the structure relaxed from parallel spins. With the full k-points, and relaxed only where that promised a gain, the best other state lies within 0.1 meV per Cu of it. The list leaves out further states, from +1.9 up.", "The ground state's Fermi level lies about 0.2 eV above a gap of about 0.4 eV, with 1 electron between them for every 11 atoms, and about 0.2 eV below a gap of about 3.2 eV, with 1 hole between them for every 11 atoms. It is a half-metal, with its gap in the majority spin."]}}